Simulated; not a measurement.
{"material": "amorphous Hf₇₄Al₁₇Si₉ oxide", "nominal_atomic_percent": {"Al": 5.83, "Hf": 25.39, "O": 65.69, "Si": 3.09}, "how_its_cells_were_made": "The learned potential PET-MAD-S 1.6 cooled 6 melts of about 101 atoms (starting temperature 3900 to 4400 K) at 86 to 97 K/ps, with its pressure corrected to DFT's, to 45% of their starting temperature, and then to 300 K in a few ps. VASP, in r²SCAN+rVV10 without spin, then relaxed each glass's atoms and volume at 0 K. Springs kept the hot anions from pairing. So fast a quench leaves more disorder than a real glass has, and the composition may really crystallise or unmix.", "cell": "Number 5 of 6. One cell's values scatter about the glass's.", "atoms_in_the_cell": {"Al": 6, "Hf": 26, "O": 67, "Si": 3}, "structure": {"method": "A learned potential's quench, last relaxed in r²SCAN+rVV10 by our DFT code.", "cubic_cell_side_angstrom": 10.696, "positions_angstrom": {"Al": [[2.03, 8.28, 5.86], [1.23, 3.98, 0.74], [8.89, 8.73, 1.96], [0.43, 7.12, 7.87], [10.38, 2.65, 7.18], [1.06, 8.97, 3.2]], "Hf": [[4.07, 8.32, 0.62], [2.81, 3.01, 8.95], [1.69, 0.75, 4.72], [0.12, 10.38, 7.39], [9.57, 1.52, 1.05], [0.15, 9.19, 10.51], [3.7, 3.09, 3.33], [6.61, 5.87, 2.28], [5.14, 10.59, 9.23], [7.7, 1.45, 8.51], [8.55, 8.22, 6.85], [2.04, 4.77, 6.15], [6.87, 8.55, 4.14], [8.93, 5.21, 5.31], [4.5, 5.61, 8.94], [7.72, 8.66, 9.9], [0.39, 3.55, 3.49], [9.27, 0.52, 4.45], [5.48, 5.21, 5.36], [5.6, 1.23, 5.48], [3.61, 6.72, 3.18], [2.36, 0.61, 0.28], [4.29, 0.03, 2.79], [7.23, 2.89, 3.36], [6.43, 3.4, 10.37], [8.05, 5.25, 8.32]], "O": [[8.47, 7.31, 5.02], [2.5, 6.89, 1.41], [3.62, 4.36, 7.55], [3.15, 1.68, 1.94], [7.52, 1.63, 5.07], [8.4, 1.43, 2.62], [4.25, 8.65, 2.62], [5.19, 3.23, 5.2], [3.41, 5.51, 4.94], [0.45, 5.71, 0.77], [0.07, 1.38, 5.99], [1.87, 7.7, 4.11], [5.5, 1.88, 3.0], [3.71, 1.11, 4.58], [5.79, 8.78, 10.32], [2.08, 4.1, 2.33], [6.36, 5.43, 9.65], [1.94, 10.18, 6.29], [2.06, 3.01, 4.72], [0.29, 8.42, 6.68], [9.67, 1.39, 8.19], [5.77, 10.23, 4.22], [5.63, 6.87, 4.04], [7.13, 3.38, 8.43], [5.78, 1.01, 7.4], [0.33, 5.04, 5.0], [3.37, 7.0, 9.81], [4.53, 9.13, 8.01], [0.88, 7.31, 9.59], [0.18, 1.57, 3.47], [6.47, 8.52, 6.23], [7.57, 7.33, 8.43], [1.59, 2.5, 10.47], [7.13, 4.86, 4.08], [9.24, 3.92, 6.92], [10.43, 3.29, 1.49], [4.32, 10.47, 0.67], [3.41, 1.11, 9.19], [5.03, 6.61, 1.33], [1.01, 10.47, 9.14], [4.99, 6.56, 7.19], [1.86, 6.59, 6.98], [7.23, 10.19, 8.76], [8.89, 10.14, 6.27], [8.37, 2.15, 10.36], [8.46, 9.65, 3.46], [10.65, 8.54, 1.94], [9.62, 6.37, 7.32], [2.19, 9.22, 0.31], [6.84, 3.88, 1.57], [3.81, 8.28, 5.65], [0.19, 9.94, 4.39], [2.3, 10.26, 3.1], [0.43, 0.32, 0.88], [8.7, 5.67, 1.95], [9.62, 8.99, 8.69], [6.07, 1.49, 9.99], [8.81, 9.93, 0.57], [2.16, 4.88, 10.06], [7.16, 5.37, 6.47], [9.1, 5.02, 10.01], [7.32, 7.86, 2.23], [9.16, 3.57, 4.09], [9.18, 7.5, 0.24], [4.46, 3.73, 9.93], [4.74, 4.78, 3.02], [1.27, 3.32, 7.55]], "Si": [[1.89, 6.43, 10.61], [9.51, 5.91, 0.6], [4.94, 8.17, 6.8]]}}, "density": {"method": "The volume that VASP's r²SCAN+rVV10 gave after the learned potential's quench.", "known_error": "It was 4% from the measured density (root mean square) in 45 oxide glasses and dense films.", "g_per_cm3": 8.09}, "thermal_conductivity": {"method": "Calculated by the harmonic theory of Allen and Feldman, in r²SCAN+rVV10 without spin, by our plane-wave PAW DFT code. That relaxed the cell's atoms again at its volume, to 0.003 eV/Å, and found its force constants by perturbation theory, at 500 eV and Γ. They were interpolated to 4×4×4 wavevectors, with the long-ranged forces of the Born charges. A mode's diffusivity sums its couplings to the others by the heat flux, and we gave that sum's delta function a Gaussian's standard deviation of 1.2 meV, which is four spacings of the lower half of the modes. The modes have Bose–Einstein statistics, and the structure is frozen at every temperature. Anharmonicity, the long free paths of sound waves, any electrons' heat and a film's interfaces are left out.", "known_error": "It usually reads low, and it failed its check on films. For about 55 bulk oxide glasses at room temperature, it gave a median 0.8 of the measured value, and 0.65 to 1.1 for eight in ten. About a quarter of those were measured as diffusivities, which we multiplied by our own heat capacities. For 19 oxide and nitride films the median was 0.8 too, but that range was 0.5 to 1.6, and it predicted the changes between one laboratory's films no better than assuming none. In–Zn and In–Ga–Zn oxides read 0.45 to 0.75, and no oxide of Hf or Zr could be checked. Other temperatures are nearly unchecked, and the cold values can be much lower still, as Si₃N₄'s was at 100 K.", "at_300_k_w_per_m_k": 0.809, "along_x_y_and_z_at_300_k_w_per_m_k": [0.845, 0.852, 0.73], "by_temperature_w_per_m_k": {"100 K": 0.36, "150 K": 0.517, "200 K": 0.644, "250 K": 0.739, "300 K": 0.809, "400 K": 0.899, "500 K": 0.95, "600 K": 0.981}}, "dielectric_response": {"method": "Perturbation theory in r²SCAN+rVV10 by our DFT code, on a shifted 2×2×2 mesh, with the ions' part from the harmonic modes at Γ. One soft mode can dominate that part in a cell.", "known_error": "These weren't themselves checked against measurements. In 356 oxide cells both constants were a median 2% above those of a method in VASP, whose static constant erred by about 25% against measured oxides. That one was 1.6 to 1.8 times too high for five of nine films with much La or Zr, and only 0.4 to 0.6 of the four highest measured constants, those of Nb₂O₅, SrTa₂O₆, LaLuO₃ and a bismuth borate.", "electronic_dielectric_constant": 3.98, "static_dielectric_constant": 15.3, "mean_born_charges_e": {"Al": 2.97, "Hf": 4.88, "O": -2.33, "Si": 3.79}}, "run_times": ["r²SCAN+rVV10 relaxation, perturbation theory with a field and Allen–Feldman sums in our DFT code (102 atoms): 765 s on 16 vCPUs (AMD EPYC)."]}